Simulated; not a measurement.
{"formula": "La2CuSn3", "space_group": "Cm", "property": "relaxed structure and formation energy", "method": {"name": "r²SCAN", "program": "dft", "known_error": "On alloys and other crystals with few anions or none in our tests, it missed measured formation enthalpies by 0.05 eV per atom and volumes by 1.5% on average. Its competing phases and elements may have used any of our builds. Put on one zero, their energies agreed within 0.13 meV per atom in nine of ten, but about one magnetic run in fifty ended in another state."}, "notes": ["A learned potential took the relaxation's first steps, and DFT finished it. No distortion of lower symmetry was looked for, except any that an order of spins or orbitals brings, so the crystal may be unstable against one.", "The values with spin–orbit coupling rest on a further run, with no atom moved and the spins started along c. All the others leave it out.", "The hull is built from a list of measured and predicted phases of these elements, in the same method. Most of those were relaxed by a learned potential and then loosely by DFT, which in a few left the potential's cell as it was.", "In our tests the cohesive energies of 22 transition metals missed by 0.4 eV per atom on average, and a compound carries its elements' errors in proportion.", "The states at the Fermi level are averaged over about 0.1 eV.", "A label such as La1 counts that element's sites, in the structure's order.", "The formation energy is relative to double hcp La, fcc Cu and grey Sn.", "r²SCAN puts grey tin, the reference for Sn, about 0.1 eV per atom too far below white tin, the metal (against the real difference in Mehl et al., arXiv:2010.07168). So a metal's formation energy can be about 0.1 eV too high for each Sn atom, as our fit to measured intermetallics also finds, with a wide scatter. That changes its energy above the hull only where elemental Sn is a competing phase."], "caution": "Some of these results are doubtful; see the notes after them.", "values": {"formation_energy_eV_per_atom": -0.631, "energy_above_hull_meV_per_atom": 94, "cohesive_energy_eV_per_atom": 4.22, "band_gap_eV": 0.0, "states_at_fermi_level_per_eV_per_atom": 0.59, "unenhanced_sommerfeld_coefficient_mJ_per_K2_per_mol_of_atoms": 1.39, "density_g_per_cm3": 7.3, "volume_Å3_per_atom": 26.46, "magnetic_order": "ferromagnetic", "kind_of_order_is_decided_in_this_method": false, "net_moment_μB_per_formula_unit": 0.19, "formation_energy_with_spin_orbit_eV_per_atom": -0.633, "band_gap_with_spin_orbit_eV": 0.0, "states_at_fermi_level_with_spin_orbit_per_eV_per_atom": 0.6, "dimensions_of_bonding": 3, "is_polar": true, "nearest_neighbours_Å": {"Cu–Sn": 2.63, "La–Sn": 3.25}, "neighbours": {"La1": "9 Sn at 3.31 to 3.81 Å, 3 Cu (1 at 3.59 and 2 at 3.68 Å) and 1 La at 3.82 Å", "La2": "8 Sn at 3.25 to 3.64 Å, 3 Cu (2 at 3.38 and 1 at 3.50 Å) and 1 La at 3.82 Å [1 more Sn at 4.23 Å]", "Cu": "4 Sn (2 at 2.63, 1 at 2.71 and 1 at 2.77 Å) and 6 La at 3.38 to 3.68 Å", "Sn1": "1 Cu at 2.77 Å, 3 Sn (2 at 3.01 and 1 at 3.30 Å) and 6 La at 3.38 to 3.81 Å", "Sn2": "1 Cu at 2.71 Å, 3 Sn (2 at 3.01 and 1 at 3.27 Å) and 5 La (2 at 3.25, 2 at 3.32 and 1 at 3.59 Å) [1 more La at 4.23 Å]", "Sn3": "2 Cu at 2.63 Å (124° apart), 2 Sn at 3.27 and 3.30 Å and 6 La (1 at 3.31, 4 at 3.47 and 1 at 3.64 Å)"}, "lowest_mixture_of_other_formulas": [{"formula": "La3Cu2Sn4", "space_group": "C2/m", "share_of_atoms": 0.6, "formation_energy_eV_per_atom": -0.714, "structure_is_from": "Alexandria"}, {"formula": "La2CuSn4", "space_group": "Pnma", "share_of_atoms": 0.233, "formation_energy_eV_per_atom": -0.673, "structure_is_by_analogy": true}, {"formula": "La2Sn3", "space_group": "P-1", "share_of_atoms": 0.167, "formation_energy_eV_per_atom": -0.837, "structure_is_from": "the Materials Project"}], "energy_above_that_mixture_meV_per_atom": 94}, "structure": {"cell": {"a": 11.695, "b": 4.638, "c": 7.703, "beta": 130.55}, "sites": [["La", "2a", 0, 0, 0], ["La", "2a", 0.1129, 0, 0.6335], ["Cu", "2a", 0.3828, 0, 0.2306], ["Sn", "2a", 0.3873, 0, 0.5949], ["Sn", "2a", 0.6721, 0, 0.4051], ["Sn", "2a", 0.7457, 0, 0.0626]], "relaxed_in": "r²SCAN", "before_relaxation": {"source": "a calculated one from the Alexandria database", "space_group": "Cm", "cell": {"a": 11.718, "b": 4.675, "c": 7.656, "beta": 130.29}, "sites": [["La", "2a", 0, 0, 0], ["La", "2a", 0.1149, 0, 0.6322], ["Cu", "2a", 0.3843, 0, 0.225], ["Sn", "2a", 0.393, 0, 0.5983], ["Sn", "2a", 0.6753, 0, 0.4052], ["Sn", "2a", 0.7444, 0, 0.0614]]}}, "notes_on_the_results": {"notes": ["Another structure of this formula, one built by analogy with a form of La₂CuSi₃, in space group P-6m2, lies 43 meV per atom above the crystal.", "The magnetic order is undecided, since the lowest states are too close to rank with confidence. DFT often gives a metal weak moments that the real one lacks, so this one's may not be real."]}, "run_times": {"relaxation_and_ground_state": ["The learned potential PET-MAD, first guess at the structure, which DFT may not use (6 atoms): 9 s on 4 vCPUs (AMD EPYC).", "r²SCAN single point, 8 runs (6 atoms): from 15 s (240 k-points, light settings) to 63 s (240 k-points, spin-polarised, light settings) on 4 vCPUs (Intel Xeon), summing to 4.8 min.", "r²SCAN single point, 5 runs (spin-polarised): from 22 s to 3.8 min (both of those: 12 atoms, 120 k-points, light settings) on 16 vCPUs, summing to 5.9 min.", "r²SCAN relaxation (6 atoms, 256 k-points, 7 steps): 19 s on 16 vCPUs (Intel Xeon).", "r²SCAN single point with band energies (6 atoms, 576 k-points, bands at 404 k-points, spin-polarised): 52 s on 16 vCPUs (Intel Xeon).", "r²SCAN single point with density of states (6 atoms, 144 k-points, 1,152-point k-mesh for the density of states, spin-polarised): 32 s on 16 vCPUs (Intel Xeon).", "r²SCAN+SOC single point with density of states (6 atoms, 144 k-points, 1,152-point k-mesh for the density of states): 2.0 min on 16 vCPUs (Intel Xeon).", "Together these used 2.9 vCPU-hours."]}}